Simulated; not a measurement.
{"formula": "Co3TeO8", "space_group": "P2/c", "property": "altermagnetism and spin splitting", "method": {"name": "r²SCAN+U+rVV10 (U = 2.3 eV on Co)", "program": "dft", "known_error": "Its classing of a given order agreed with a second analysis for all 137 antiferromagnets in our tests, so it is as sure as the calculated order and structure."}, "notes": ["The values leave out spin–orbit coupling.", "The remaining notes are on the crystal's structure and ground state.", "In our tests on oxides, the gap in r²SCAN with a U missed measured ones by 0.5 eV on average, and was about as often too wide as too narrow.", "r²SCAN+U+rVV10 can choose the wrong magnetic order, or give one to a crystal that really has none."], "structure": {"cell": {"a": 5.515, "b": 5.74, "c": 9.457, "beta": 122.25}, "sites": [["Co", "2a", 0, 0, 0], ["Co", "2c", 0, 0.5, 0], ["Co", "2f", 0.5, 0.2469, 0.25], ["Te", "2f", 0.5, 0.7455, 0.25], ["O", "4g", 0.2301, 0.2437, 0.0154], ["O", "4g", 0.2373, 0.2486, 0.5077], ["O", "4g", 0.2549, 0.0003, 0.7375], ["O", "4g", 0.2578, 0.4949, 0.24]], "relaxed_in": "r²SCAN+U+rVV10 (U = 2.3 eV on Co)", "starting_structure": "a calculated one from the Alexandria database"}, "values": {"is_altermagnet": false, "largest_spin_moment_within_a_sphere_μB": 0.86, "best_other_order_less_best_altermagnet_meV_per_magnetic_atom": -3.5}, "ground_state": {"method": "r²SCAN+U+rVV10", "program": "dft", "energy_above_hull_meV_per_atom": 141, "magnetic_order": "antiferromagnetic"}, "notes_on_the_results": {"notes": ["In the calculated order, spins are opposed in all of the Co1–Co1 pairs at 4.73 Å and in none at 4.99 Å. An element's sites are numbered as they come in the structure. The real crystal's pattern can be another.", "It isn't an altermagnet, since a translation takes one spin's atoms to the other's, which makes the two spins' bands the same at every k-point. Of the orders that were searched, the best altermagnet lies 3.5 meV per magnetic atom higher. That compares the best order of each sort on the structure and k-points of the search's rougher runs, and so leaves out what each gains by relaxing.", "The remaining notes are on the crystal's structure and ground state.", "The crystal's relaxation began in space group P-1 with 24 atoms in the primitive cell, and ended within 0.03 Å of the higher symmetry of space group P2/c.", "Another structure of this formula, one from the Materials Project in space group P6_3mc, lies 45 meV per atom below the crystal."]}}